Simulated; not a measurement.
{"formula": "BaSr2In2O6", "space_group": "I4/mmm", "property": "band gap", "method": {"name": "HSE06, without phonons or spin–orbit coupling, but for the values that name the coupling", "program": "dft", "known_error": "In our tests on 31 oxides and halides of Zn, Cd, Ga, In, Ge, Sn or Sb, HSE06's gap was nearly always narrower than the measured one, by 0.55 eV on average."}, "notes": ["Coordinates of k are in the reciprocal axes of the conventional cell.", "The remaining notes are on the crystal's structure and ground state.", "Another structure of this formula, one from the Materials Project in space group I4mm, lies 40 meV per atom below the crystal."], "structure": {"cell": {"a": 4.158, "c": 20.991}, "sites": [["Ba", "2a", 0, 0, 0], ["Sr", "4e", 0, 0, 0.1842], ["In", "4e", 0, 0, 0.3939], ["O", "4e", 0, 0, 0.2962], ["O", "8g", 0, 0.5, 0.0875]], "relaxed_in": "r²SCAN", "starting_structure": "a calculated one from the Open Quantum Materials Database"}, "values": {"band_gap_eV": 2.11, "gap_type": "indirect", "valence_top_at": "zone-boundary point k = (0.5, 0.5, 0.5)", "conduction_bottom_at": "Γ", "least_direct_gap_eV": 2.86, "least_direct_gap_at": "Γ", "band_gap_with_spin_orbit_eV": 2.11}, "ground_state": {"method": "r²SCAN", "program": "dft", "energy_above_hull_meV_per_atom": 86, "band_gap_eV": 1.34, "magnetic_order": "none"}, "notes_on_the_results": {"notes": ["Spin–orbit coupling doesn't change the gap in r²SCAN on this structure, and so is taken not to change HSE06's."]}, "run_times": {"this_property": ["HSE06 single point with band energies (11 atoms, 147 k-points, bands at 3 k-points): 20 s on 16 vCPUs (AMD EPYC).", "r²SCAN+SOC single point with band energies (11 atoms, 64 k-points, with a search for the band edges over many further k-points): 18 s on 16 vCPUs (AMD EPYC).", "Together these used 10 vCPU-minutes.", "Of these, the runs added for a study of the band edges with spin–orbit coupling (methods run: r²SCAN+SOC) used 4.8 vCPU-minutes.", "A calculation may also rest on runs that weren't added for it."]}}